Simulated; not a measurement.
{"material": "amorphous Al₆₂Ta₂₃Mg₁₅ oxide", "family": "amorphous high-κ oxides", "design": {"base": "Al", "second": "Mg", "second_percent": 15, "third": "Ta", "third_percent": 23, "fourth": null, "fourth_percent": 0, "nitrogen": 0}, "nominal_atomic_percent": {"Al": 23.35, "Mg": 5.65, "O": 62.34, "Ta": 8.66}, "method": "One cell of this glass, which learned potentials quenched from the melt and DFT then relaxed. One cell's values scatter about the glass's. Springs kept the hot anions from pairing. So fast a quench leaves more disorder than a real glass has, and the composition may really crystallise or unmix. VASP then calculated the cells in r²SCAN+rVV10 at one k-point, without spin. A cell counts as relaxed if no force is over 0.15 eV/Å. A learned potential proposes how the ions follow a strain or a field, and directions in which it slides are pinned. That can leave one cell's modulus a fifth too high. The moduli are Voigt's averages, an upper bound. Neighbours are counted within 1.32 times the cation's usual distance to its three nearest anions, and their means are over the cations. The mean bond length averages each kind of bond's median. The formation energy is from the elements' crystals and molecules, whose runs had their own cutoff and k-meshes, with no correction. The electrons' responses are plain r²SCAN's. The spectrum is of independent electrons on a finer mesh, with the empty bands raised by HSE06's shift. Tauc's line is fitted where α is 30,000 to 200,000 per cm, and no gap is given where it ends well below the cells' lowest transitions. The index is at 633 nm, from ε∞ in a finite field, with that spectrum's dispersion.", "check_against_measurements": {"summary": "Against measurements on dense films and bulk glasses of oxides and oxynitrides, this method's mean error, and its root-mean-square error in a change, were: density 1% low and 5% (45 cases); Young's modulus 18% low and 21% (29 cases); index 1% high and 3% (34 cases); dielectric constant κ 3% low and 37% (76 cases); Tauc gap 13% low and 23% (31 cases, and 1 with no value). Over amorphous materials of all sorts, they were 1% high and 2% for 50 bond lengths, and 1% high and 13% for 53 coordination numbers. No formation energy or thermal conductivity was compared.", "properties": {"density": {"bar": "met", "least_change_taken_as_resolved": "12%"}, "Young's modulus": {"bar": "missed, with an error in a change of 21% (23% among films), against a bar of 11% and 64% for predicting no change", "least_change_taken_as_resolved": "26%"}, "refractive index": {"bar": "missed, with an error in a change of 4.1% among films, against a bar of 3.5% and 19% for predicting no change", "least_change_taken_as_resolved": "7%"}, "dielectric constant κ": {"bar": "missed, with an error in a change of 37% (45% among films), against a bar of 15% and 90% for predicting no change", "least_change_taken_as_resolved": "57%"}, "Tauc gap": {"bar": "missed, with an error in a change of 23%, against a bar of 9% and 39% for predicting no change", "least_change_taken_as_resolved": "26%"}, "mean bond length": {"bar": "missed, with an error in a change of 2.7% among films, against a bar of 2% and 22% for predicting no change", "least_change_taken_as_resolved": "4%"}, "mean coordination number": {"bar": "missed, with an error in a change of 13% (15% among films), against a bar of 10% and 69% for predicting no change", "least_change_taken_as_resolved": "17%"}}}, "atoms_in_the_cell": {"Al": 23, "Mg": 5, "O": 62, "Ta": 9}, "density_g_per_cm3": 4.627, "youngs_modulus_gpa": 129.872, "mean_coordination": 4.838, "mean_bond_length_angstrom": 1.882, "formation_energy_ev_per_atom": -3.145, "bulk_modulus_gpa": 105.674, "shear_modulus_gpa": 50.137, "failures": [], "structure_from_the_learned_potential": {"cubic_cell_side_angstrom": 10.673, "positions_angstrom": {"Al": [[9.792, 0.328, 1.929], [1.33, 3.662, 9.237], [1.725, 5.325, 3.556], [9.06, 4.322, 8.853], [1.662, 3.909, 1.173], [2.862, 6.149, 10.403], [10.466, 1.866, 5.31], [0.904, 9.669, 9.245], [1.779, 3.698, 6.568], [4.032, 5.06, 5.394], [9.756, 4.4, 3.244], [1.979, 0.461, 3.194], [9.747, 10.101, 4.853], [2.591, 8.744, 1.308], [5.346, 10.183, 6.866], [7.121, 0.19, 9.418], [4.181, 2.526, 7.523], [9.733, 1.614, 9.95], [5.751, 6.864, 7.297], [1.764, 0.853, 0.42], [10.63, 6.115, 7.299], [1.794, 8.34, 4.298], [8.293, 8.732, 1.112]], "Mg": [[2.247, 0.291, 6.181], [7.894, 3.076, 0.914], [4.472, 7.253, 2.934], [7.75, 6.047, 1.858], [7.887, 1.517, 7.064]], "O": [[5.957, 3.401, 0.931], [6.028, 10.672, 5.279], [2.56, 6.878, 3.795], [6.854, 2.676, 5.476], [2.706, 3.265, 8.093], [4.14, 4.886, 0.068], [5.805, 6.065, 1.738], [9.048, 1.543, 0.901], [0.692, 4.562, 7.636], [5.099, 2.977, 3.343], [4.859, 8.562, 7.293], [1.217, 2.111, 6.271], [0.482, 0.657, 9.7], [8.157, 5.417, 4.054], [4.158, 0.895, 6.826], [4.33, 3.318, 5.93], [8.31, 1.416, 9.027], [9.621, 3.313, 4.685], [10.266, 3.248, 9.554], [6.497, 5.481, 6.279], [5.822, 0.636, 3.087], [2.865, 7.175, 8.99], [6.89, 9.603, 1.811], [9.311, 6.182, 6.112], [5.637, 5.913, 8.811], [7.675, 4.25, 9.921], [8.776, 4.423, 1.835], [5.437, 2.96, 8.614], [9.359, 0.713, 6.053], [10.64, 6.023, 3.7], [2.254, 4.63, 5.155], [7.825, 9.38, 10.008], [1.507, 5.003, 10.413], [10.219, 8.639, 8.776], [5.745, 8.312, 3.982], [4.367, 8.944, 1.512], [8.561, 3.675, 7.288], [2.028, 9.657, 7.89], [8.319, 8.877, 5.131], [1.261, 7.099, 6.727], [4.784, 5.413, 3.875], [0.019, 8.512, 4.605], [6.621, 0.132, 7.784], [7.352, 7.636, 7.782], [1.993, 9.731, 0.007], [0.652, 0.438, 4.495], [2.059, 9.381, 2.879], [0.7, 3.975, 2.631], [2.731, 9.083, 5.566], [3.333, 0.777, 1.537], [4.065, 6.375, 6.566], [5.775, 0.551, 10.497], [0.809, 0.956, 1.941], [8.255, 7.135, 0.242], [2.652, 7.058, 1.157], [3.284, 1.069, 4.296], [8.85, 0.029, 3.416], [2.93, 4.535, 2.265], [8.315, 7.757, 2.818], [1.921, 2.589, 0.029], [9.543, 6.029, 8.73], [9.842, 9.474, 1.147]], "Ta": [[8.579, 7.781, 9.132], [5.761, 4.364, 9.765], [5.09, 10.664, 1.437], [7.794, 4.331, 5.675], [4.846, 4.497, 2.126], [9.238, 7.159, 4.437], [6.971, 9.603, 3.807], [5.027, 1.737, 4.69], [2.853, 7.947, 7.262]]}}, "structure_relaxed_by_dft": {"cubic_cell_side_angstrom": 10.647, "positions_angstrom": {"Al": [[9.772, 0.318, 1.933], [1.334, 3.656, 9.219], [1.71, 5.314, 3.547], [9.036, 4.305, 8.844], [1.639, 3.894, 1.176], [2.841, 6.134, 10.383], [10.445, 1.861, 5.305], [0.917, 9.648, 9.225], [1.784, 3.688, 6.556], [4.017, 5.05, 5.368], [9.723, 4.394, 3.244], [1.985, 0.473, 3.177], [9.727, 10.071, 4.855], [2.589, 8.725, 1.308], [5.336, 10.156, 6.85], [7.103, 0.196, 9.391], [4.183, 2.526, 7.51], [9.71, 1.606, 9.932], [5.735, 6.851, 7.275], [1.769, 0.857, 0.422], [10.602, 6.094, 7.276], [1.792, 8.322, 4.287], [8.275, 8.707, 1.1]], "Mg": [[2.252, 0.299, 6.157], [7.857, 3.052, 0.923], [4.463, 7.229, 2.921], [7.728, 6.03, 1.823], [7.866, 1.532, 7.056]], "O": [[5.927, 3.372, 0.916], [6.009, 10.643, 5.266], [2.559, 6.857, 3.802], [6.831, 2.656, 5.463], [2.713, 3.266, 8.082], [4.107, 4.861, 0.057], [5.787, 6.045, 1.699], [9.01, 1.52, 0.903], [0.695, 4.55, 7.624], [5.076, 2.967, 3.324], [4.849, 8.538, 7.279], [1.218, 2.099, 6.272], [0.483, 0.656, 9.68], [8.129, 5.405, 4.034], [4.157, 0.895, 6.818], [4.317, 3.315, 5.914], [8.284, 1.43, 9.012], [9.594, 3.313, 4.693], [10.248, 3.236, 9.54], [6.484, 5.476, 6.263], [5.807, 0.633, 3.083], [2.842, 7.163, 8.974], [6.875, 9.592, 1.799], [9.29, 6.119, 6.082], [5.622, 5.922, 8.795], [7.66, 4.247, 9.917], [8.74, 4.4, 1.839], [5.467, 2.959, 8.565], [9.331, 0.716, 6.044], [10.615, 6.015, 3.681], [2.243, 4.611, 5.137], [7.821, 9.368, 9.987], [1.484, 4.998, 10.398], [10.212, 8.624, 8.734], [5.737, 8.282, 3.968], [4.364, 8.917, 1.516], [8.53, 3.652, 7.285], [2.043, 9.648, 7.872], [8.301, 8.842, 5.132], [1.247, 7.085, 6.695], [4.78, 5.402, 3.854], [0.021, 8.49, 4.595], [6.622, 0.122, 7.755], [7.34, 7.629, 7.739], [2.011, 9.715, 0.005], [0.643, 0.44, 4.475], [2.058, 9.363, 2.874], [0.685, 3.952, 2.635], [2.735, 9.07, 5.547], [3.313, 0.777, 1.567], [4.049, 6.352, 6.549], [5.741, 0.545, 10.445], [0.8, 0.961, 1.933], [8.237, 7.114, 0.23], [2.648, 7.037, 1.169], [3.265, 1.074, 4.305], [8.82, 0.01, 3.414], [2.903, 4.53, 2.267], [8.295, 7.733, 2.794], [1.936, 2.586, 0.028], [9.512, 6.011, 8.703], [9.833, 9.437, 1.155]], "Ta": [[8.565, 7.769, 9.096], [5.748, 4.36, 9.739], [5.077, 10.64, 1.425], [7.784, 4.322, 5.665], [4.816, 4.481, 2.107], [9.199, 7.147, 4.425], [6.952, 9.59, 3.794], [5.017, 1.74, 4.691], [2.843, 7.933, 7.241]]}}, "run_times": ["melt and quench on the learned potential PET-MAD-S 1.6 (with VASP's single points, to correct its pressure), 6 runs (99 to 101 atoms): 6,150 to 7,235 s each on 4 vCPUs (AMD EPYC).", "r²SCAN+rVV10 relaxation in VASP, 6 runs (99 to 101 atoms): 207 to 767 s each on 16 vCPUs (AMD EPYC).", "r²SCAN response to a field in VASP, 4 runs (99 to 101 atoms): 663 to 1,522 s each on 16 vCPUs (AMD EPYC, Intel Xeon).", "r²SCAN+rVV10 force constants in VASP, 4 runs (99 to 101 atoms): 544 to 740 s each on 16 vCPUs (AMD EPYC).", "r²SCAN+rVV10 elastic constants in VASP, 6 runs (99 to 101 atoms): 588 to 975 s each on 16 vCPUs (AMD EPYC, Intel Xeon).", "HSE06 levels in VASP, 4 runs (99 to 101 atoms): 98 to 183 s each on 16 vCPUs (AMD EPYC).", "r²SCAN optical spectrum in VASP, 4 runs (99 to 101 atoms): 431 to 811 s each on 16 vCPUs (AMD EPYC, Intel Xeon)."]}